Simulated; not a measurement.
{"series": "A metal's adatom takes a ligand from the terrace and desorbs (the metal and its face: Mo on Mo(110); the element that it takes: Br; its other ligands, which are O atoms: 0; the atoms of that element on the cell's terrace: 1)", "what_changes": "the atoms of that element that it already has", "about": "These values are gathered from the members' own records, and the series may have further members that aren't given here. A pair of members is compared in the methods that have both. The methods disagree on it if two put it in opposite orders, each by more than any stated margin, and it's otherwise too close to tell if one is within that margin. Signs are counted likewise. A percentage is null where the mean size is within the margin. Agreement between methods doesn't show that they're right.", "quantities": [{"quantity": "the reaction energy of the ligand's uptake, to the lowest adsorbed product found, in eV", "methods_and_checks": ["Plane-wave PAW DFT on slabs in the DFT code, with no zero-point terms. A learned potential proposed the structures, r²SCAN+rVV10 converged them, and any other method is a single point on those. This sort of step hasn't been checked against measurements. In a related check of 14 measured bonds of H, O, Cl and I atoms to metals, r²SCAN+rVV10 overbound by a mean 12% (28% in the four with a halogen), where RPBE erred by 5%. RPBE has no dispersion term, so can put a state that dispersion binds, as it does a large adsorbed molecule, far too high. The methods' agreement is therefore also counted without it."], "members": [{"member": "0", "note": "Its own record lists a doubt.", "r²SCAN+rVV10": 0.35, "rev-vdW-DF2": 0.33, "RPBE": 0.23}, {"member": "1", "note": "Its own record lists a doubt. It counts from a form of the surface 0.12 eV below the prepared one.", "r²SCAN+rVV10": 0.14, "rev-vdW-DF2": 0.17, "RPBE": 0.3}, {"member": "2", "note": "Other bonds changed too, so its value isn't this step's. One of its adsorbed product's ligands still sits in a hollow of the terrace."}, {"member": "3", "note": "Its own record lists a doubt. It counts from a form of the surface 0.20 eV below the prepared one. One of its adsorbed product's ligands still sits in a hollow of the terrace.", "r²SCAN+rVV10": 0.37, "rev-vdW-DF2": 0.34, "RPBE": 0.36}], "agreement": {"margin": 0.03, "all methods but RPBE": {"on_each_member's_sign": {"agree": 3, "disagree": 0}, "on_each_pair's_order": {"agree": 2, "disagree": 0, "too_close_to_tell": 1}}, "all methods": {"on_each_member's_sign": {"agree": 3, "disagree": 0}, "on_each_pair's_order": {"agree": 1, "disagree": 1, "too_close_to_tell": 1}}, "rev-vdW-DF2 against r²SCAN+rVV10": {"on_each_member's_sign": {"agree": 3, "disagree": 0}, "on_each_pair's_order": {"agree": 2, "disagree": 0, "too_close_to_tell": 1}, "mean_difference": -0.00667, "mean_absolute_difference_as_percent_of_the_mean_size": 9.3, "mean_absolute_difference_in_changes_between_members_as_percent_of_their_mean_size": 26.1}, "RPBE against r²SCAN+rVV10": {"on_each_member's_sign": {"agree": 3, "disagree": 0}, "on_each_pair's_order": {"agree": 1, "disagree": 1, "too_close_to_tell": 1}, "mean_difference": 0.01, "mean_absolute_difference_as_percent_of_the_mean_size": 33.7, "mean_absolute_difference_in_changes_between_members_as_percent_of_their_mean_size": 121.7}}}, {"quantity": "the desorption energy of the lowest adsorbed product found, in eV", "methods_and_checks": ["Plane-wave PAW DFT on slabs in the DFT code, with no zero-point terms. A learned potential proposed the structures, r²SCAN+rVV10 converged them, and any other method is a single point on those. This sort of step hasn't been checked against measurements. In a related check of 14 measured bonds of H, O, Cl and I atoms to metals, r²SCAN+rVV10 overbound by a mean 12% (28% in the four with a halogen), where RPBE erred by 5%. RPBE has no dispersion term, so can put a state that dispersion binds, as it does a large adsorbed molecule, far too high. The methods' agreement is therefore also counted without it."], "members": [{"member": "0", "note": "Its own record lists a doubt.", "r²SCAN+rVV10": 5.32, "rev-vdW-DF2": 5.89, "RPBE": 4.6}, {"member": "1", "note": "Its own record lists a doubt.", "r²SCAN+rVV10": 5.92, "rev-vdW-DF2": 6.18, "RPBE": 4.42}, {"member": "2", "note": "Other bonds changed too, so its value isn't this step's. One of its adsorbed product's ligands still sits in a hollow of the terrace."}, {"member": "3", "note": "Its own record lists a doubt. One of its adsorbed product's ligands still sits in a hollow of the terrace.", "r²SCAN+rVV10": 6.64, "rev-vdW-DF2": 6.39, "RPBE": 4.06}], "agreement": {"margin": 0.03, "all methods but RPBE": {"on_each_member's_sign": {"agree": 3, "disagree": 0}, "on_each_pair's_order": {"agree": 3, "disagree": 0}}, "all methods": {"on_each_member's_sign": {"agree": 3, "disagree": 0}, "on_each_pair's_order": {"agree": 0, "disagree": 3}}, "rev-vdW-DF2 against r²SCAN+rVV10": {"on_each_member's_sign": {"agree": 3, "disagree": 0}, "on_each_pair's_order": {"agree": 3, "disagree": 0}, "mean_difference": 0.193, "mean_absolute_difference_as_percent_of_the_mean_size": 6.0, "mean_absolute_difference_in_changes_between_members_as_percent_of_their_mean_size": 62.1}, "RPBE against r²SCAN+rVV10": {"on_each_member's_sign": {"agree": 3, "disagree": 0}, "on_each_pair's_order": {"agree": 0, "disagree": 3}, "mean_difference": -1.6, "mean_absolute_difference_as_percent_of_the_mean_size": 26.8, "mean_absolute_difference_in_changes_between_members_as_percent_of_their_mean_size": 140.9}}}, {"quantity": "the reaction energy, to the product in the gas, in eV", "methods_and_checks": ["Plane-wave PAW DFT on slabs in the DFT code, with no zero-point terms. A learned potential proposed the structures, r²SCAN+rVV10 converged them, and any other method is a single point on those. This sort of step hasn't been checked against measurements. In a related check of 14 measured bonds of H, O, Cl and I atoms to metals, r²SCAN+rVV10 overbound by a mean 12% (28% in the four with a halogen), where RPBE erred by 5%. RPBE has no dispersion term, so can put a state that dispersion binds, as it does a large adsorbed molecule, far too high. The methods' agreement is therefore also counted without it."], "members": [{"member": "0", "note": "Its own record lists a doubt.", "r²SCAN+rVV10": 5.66, "rev-vdW-DF2": 6.22, "RPBE": 4.84}, {"member": "1", "note": "Its own record lists a doubt. It counts from a form of the surface 0.12 eV below the prepared one.", "r²SCAN+rVV10": 6.06, "rev-vdW-DF2": 6.34, "RPBE": 4.73}, {"member": "2", "note": "Its own record lists a doubt. One of its adsorbed product's ligands still sits in a hollow of the terrace.", "r²SCAN+rVV10": 6.57, "rev-vdW-DF2": 6.49, "RPBE": 4.46}, {"member": "3", "note": "Its own record lists a doubt. It counts from a form of the surface 0.20 eV below the prepared one. One of its adsorbed product's ligands still sits in a hollow of the terrace.", "r²SCAN+rVV10": 7.01, "rev-vdW-DF2": 6.73, "RPBE": 4.42}], "agreement": {"margin": 0.03, "all methods but RPBE": {"on_each_member's_sign": {"agree": 4, "disagree": 0}, "on_each_pair's_order": {"agree": 6, "disagree": 0}}, "all methods": {"on_each_member's_sign": {"agree": 4, "disagree": 0}, "on_each_pair's_order": {"agree": 0, "disagree": 6}}, "rev-vdW-DF2 against r²SCAN+rVV10": {"on_each_member's_sign": {"agree": 4, "disagree": 0}, "on_each_pair's_order": {"agree": 6, "disagree": 0}, "mean_difference": 0.12, "mean_absolute_difference_as_percent_of_the_mean_size": 4.7, "mean_absolute_difference_in_changes_between_members_as_percent_of_their_mean_size": 63.2}, "RPBE against r²SCAN+rVV10": {"on_each_member's_sign": {"agree": 4, "disagree": 0}, "on_each_pair's_order": {"agree": 0, "disagree": 6}, "mean_difference": -1.71, "mean_absolute_difference_as_percent_of_the_mean_size": 27.1, "mean_absolute_difference_in_changes_between_members_as_percent_of_their_mean_size": 133.6}}}]}